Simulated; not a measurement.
{"step": "MoOI2* → MoOI* + I*", "face": "Mo₃Si(110)", "about": "Part of a network of reactions for the thermal atomic layer deposition of Mo3Si on itself. The slab was cut from the crystal at rev-vdW-DF2's lattice (a = 4.891 Å), and is 6.7 Å thick, with its lowest 44% of atoms held and Si outermost. In rev-vdW-DF2 it had the lowest surface energy of 15 endings of 5 low-index faces that aren't polar, each in its smallest cell, at chemical potentials midway between those of the film's equilibria with its two neighbouring solids. In rev-vdW-DF2's tests of this slab with Cl, CO and an adatom, a finer k-mesh than the energies' moved an energy of adsorption by up to 0.008 eV (0.5%), a wider cell (where the site was the same) by 0.005 eV (0.3%), and more held layers by 0.05 eV (3.1%), where the percentages are of those energies' mean size.", "method": "Plane-wave PAW DFT in our DFT code. rev-vdW-DF2 made the structures and vibrations, from starts that learned potentials proposed, and r²SCAN+rVV10, optB88-vdW and RPBE are single points on those structures. optB88-vdW is close kin to rev-vdW-DF2, so their agreement shows little, and RPBE has no dispersion, so it binds large fragments too weakly. A star marks what is adsorbed. Each fragment is alone in its cell on a clean face, where a film that grows is crowded and rough. Energies are electronic, with no zero-point energy unless they say so. The slab is Mo48Si24, with its lowest 32 atoms held, in a cell of 1.35 nm² by 22.5 Å, with a dipole correction. Its k-mesh is 2×2 shifted for structures and 3×3 shifted for energies, which are extrapolated from a Gaussian smearing of 0.2 eV. Each energy had a search for lower electronic states. rev-vdW-DF2's also tested for a magnet, and the other methods have spin only where it found one. Wavenumbers are with the slab held still, so by the reduced mass the stretch of a bond to one of its atoms is too low, by up to about half where that atom is much the lighter. Reactants and products are each at their lowest found, and apart, from runs that aren't among those timed here. Atoms count as bonded within 1.22 times the sum of their covalent radii plus 0.1 Å, and hollows of different stacking aren't told apart.", "search": "The learned potential PET-MAD began 18 scans and 40 guesses with the bonds half made, and refined the lowest, which it also tried at 24 other places. Another learned potential climbed from 32 copies of the lowest tops. DFT tried 1 of the lowest paths, and a lower one may exist. Moves between sites and conformers are taken to be faster than the step. One calculator jumped between all these structures, which is the likely cause of any warning on its trajectory's energy.", "known_errors": ["Against 15 barriers of small molecules on Ru, Rh, Ir and NiAl, derived from measurements (three are those of functionals that match molecular beams, one of them RPBE), the mean absolute error was 0.41 eV (46% of the mean size) in rev-vdW-DF2, 0.50 (55%) in r²SCAN+rVV10, 0.35 (39%) in optB88-vdW and 0.16 (18%) in RPBE. On average rev-vdW-DF2 put the 7 from the gas 0.56 eV (77%) too low, the 5 splittings on the surface 0.29 eV (31%) too low and the 3 recombinations 0.28 eV (22%) too high. In rev-vdW-DF2, 29 differences between them of over 0.2 eV (0.87 on average) were 58% off, and 86% had the right sign. So rev-vdW-DF2 missed our pass mark (0.2 eV and 25%, with differences under 50% off and 85% right in sign). RPBE met it. Trends between faces are barely tested. No measured case had a halogen, a precursor or a large ligand, or was on Mo or a silicide.", "In all 26 whole reactions that were checked against tabulated enthalpies (of metal halides, carbonyls and RuO₄), all four methods put the way from the gaseous precursor to the film too far uphill, by a mean 1.6 to 1.9 eV a molecule (47% to 57% of the mean size). Their spread doesn't show this error, and how it's shared among the steps is unknown.", "A random 162 steps were searched again on PET-MAD alone, about three times as hard and from another seed. In rev-vdW-DF2 its top was over 0.1 eV lower (about 14% of a typical barrier) in 24, and that much higher in 11. Only 10 of the lower ones were converged saddles that lead to the products, and those were at most 0.5 eV lower.", "As a test of the program alone, VASP made r²SCAN+rVV10 single points on the same structures for 1099 steps of smaller fragments without spin. Its barriers differed from our DFT code's by a mean 0.004 eV (0.6% of their mean size), and by at most 0.03."], "outcome": "The top is a saddle that was converged on DFT's forces, with a negative curvature along its mode. DFT relaxations from its two sides gave the structures before and after it. Those could stop at 0.05 eV/Å, so either may be a shelf and no true minimum.", "top_above_the_reactants_eV": {"rev-vdW-DF2": 0.28, "r²SCAN+rVV10": 0.31, "optB88-vdW": 0.26, "RPBE": 0.2, "range": "0.11 eV, 42% of their mean size (0.05 eV without RPBE)"}, "reaction_energy_eV": {"rev-vdW-DF2": 0.27, "r²SCAN+rVV10": 0.28, "optB88-vdW": 0.26, "RPBE": 0.11, "range": "0.17 eV, 74% of their mean size (0.02 eV without RPBE)", "signs": "agree"}, "rates": {"about": "By transition-state theory, at kT/h over the highest in free energy of the top and the two sides, with no tunnelling, diffusion or count of equivalent paths. Where two fragments meet, a constant is per site, and is to be multiplied by both coverages. The adsorbate's atoms vibrate harmonically on a rigid slab, with imaginary modes and those under 50 cm⁻¹ raised to that, which understates the entropy of what is loosely bound.", "°C": [200, 300, 400], "forward": {"rev-vdW-DF2_zero_point_change_to_the_top_eV": -0.01, "rev-vdW-DF2_prefactor_over_the_top_at_300_°C_per_s": "2.8e+12", "log10_rate_constant_per_s": {"rev-vdW-DF2": [9.6, 10.1, 10.4], "r²SCAN+rVV10": [9.3, 9.9, 10.3], "optB88-vdW": [9.8, 10.3, 10.6], "RPBE": [10.5, 10.8, 11.1], "range": [1.2, 0.9, 0.8], "range_without_RPBE": [0.5, 0.4, 0.3]}}, "backward": {"rev-vdW-DF2_zero_point_change_to_the_top_eV": 0.0, "rev-vdW-DF2_prefactor_over_the_top_at_300_°C_per_s": "1.4e+12", "log10_rate_constant_per_s": {"rev-vdW-DF2": [12.0, 12.0, 12.0], "r²SCAN+rVV10": [11.9, 11.9, 11.9], "optB88-vdW": [12.1, 12.1, 12.1], "RPBE": [11.3, 11.4, 11.5], "range": [0.8, 0.7, 0.6], "range_without_RPBE": [0.2, 0.2, 0.2]}}}, "in_rev-vdW-DF2": {"apart": {"MoOI2*": "Mo to 3 Mo and 2 Si; I to 1 Mo and 1 Si; I to 1 Mo; O to 1 Mo and 1 Si", "MoOI*": "Mo to 3 Mo and 2 Si; I to 1 Mo; O to 1 Mo and 1 Si", "I*": "I to 1 Mo and 1 Si"}, "along_the_path": {"before": {"eV_against_the_top_on_the_structures_mesh": -0.29, "parting_Mo1–I2_Å": 2.99, "bonded": "Mo to 3 Mo and 2 Si; I to 1 Mo and 1 Si; I to 1 Mo; O to 1 Mo and 1 Si"}, "top": {"eV_against_the_top_on_the_structures_mesh": 0.0, "parting_Mo1–I2_Å": 4.08, "bonded": "Mo to 3 Mo and 2 Si; I to 1 Mo and 1 Si; I to 1 Mo; O to 1 Mo and 1 Si"}, "after": {"eV_against_the_top_on_the_structures_mesh": -0.02, "parting_Mo1–I2_Å": 4.42, "bonded": "Mo to 3 Mo and 2 Si; I to 1 Mo and 1 Si; I to 1 Mo; O to 1 Mo and 1 Si"}}, "at_the_top": {"bonds_to_the_slab_Å": {"Mo1–Si(s)": [2.45, 2.56], "Mo1–Mo(s)": [2.68, 2.68, 3.01], "I2–Mo(s)": [2.91], "I2–Si(s)": [3.02], "I3–Mo(s)": [3.02], "O4–Si(s)": [1.75], "O4–Mo(s)": [2.23]}, "own_bonds_Å": {"Mo1–I3": 2.82, "Mo1–O4": 2.02}, "bader_charge_e": -1.46, "bader_charges_e": {"Mo1": 0.63, "I2": -0.39, "I3": -0.37, "O4": -1.33}, "work_function_eV": {"clean": 4.7, "with_it": 4.98}, "d_band_centre_of_the_bonded_atoms_when_clean_eV": -0.33, "largest_move_of_a_slab_atom_Å": 0.15, "wavenumbers_cm-1": "30i 37 48 61 85 101 146 181 194 250 436 494", "structure_Å": "Mo1 0.00 0.00 0.93; I2 -3.85 0.24 2.24; I3 0.48 -2.41 2.31; O4 -0.44 1.96 1.16; Mo(s) 0.46 -0.79 -1.59; Mo(s) -1.56 0.63 -1.57; Mo(s) 0.89 1.99 -0.63; Si(s) 2.42 -0.05 0.10; Si(s) -1.68 -1.54 0.03; Mo(s) -3.99 -0.62 -0.53; Si(s) -5.61 1.31 0.04; Mo(s) 0.06 -3.47 -0.49; Si(s) -1.54 2.81 0.10"}}, "run_times": ["a search for a fragment's poses with the learned potential PET-MAD (76 atoms): 618 s on 16 vCPUs (Intel Xeon).", "a search for a step's saddles with the learned potential PET-MAD (76 atoms): 527 s on 16 vCPUs (AMD EPYC).", "rev-vdW-DF2 search for a saddle and its ends in our DFT code, with the learned potential PET-MAD choosing the steps (76 atoms): 846 s on 16 vCPUs (Intel Xeon).", "rev-vdW-DF2 relaxation of a slab in our DFT code (72 atoms): 31 s on 16 vCPUs (AMD EPYC).", "rev-vdW-DF2 single point on a slab in our DFT code, with a search for lower electronic states, 3 runs (72 to 76 atoms): 19 to 988 s each on 16 vCPUs (AMD EPYC, Intel Xeon).", "r²SCAN+rVV10 single point on a slab in our DFT code, with a search for lower electronic states, 2 runs (72 to 76 atoms): 95 to 147 s each on 16 vCPUs (AMD EPYC).", "optB88-vdW single point on a slab in our DFT code, with a search for lower electronic states, 2 runs (72 to 76 atoms): 30 to 222 s each on 16 vCPUs (AMD EPYC, Intel Xeon).", "RPBE single point on a slab in our DFT code, with a search for lower electronic states, 2 runs (72 to 76 atoms): 39 to 90 s each on 16 vCPUs (AMD EPYC).", "searches for saddles and their ends with a learned potential, and not DFT (76 atoms): 23 s on one shared H100.", "rev-vdW-DF2 force constants of an adsorbate by finite differences in our DFT code (76 atoms): 931 s on 16 vCPUs (Intel Xeon)."]}